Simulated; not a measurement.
{"material": "amorphous Si₀.₈Zr₀.₂O₂ on monolayer WS₂", "family": "amorphous insulators on monolayer channels", "design": {"channel": "WS2", "host": "Si", "guest": "Zr", "share": 0.2, "nitrogen": 0}, "what": "one periodic stack of amorphous Si₀.₈Zr₀.₂O₂ and monolayer WS₂, with two interfaces", "formula": "W12Zr8H8O84S24Si32", "method": "A stack is periodic, with one perfect trigonal prismatic sheet of 12 formula units between the two faces of a film of the insulator. The film was melted and quenched alone by the learned potential PET-MAD, with every mass set to 25 u, and four hydrogens on each face, which extra anions balance (two H₂O in an oxide). Restraints kept it within 21 Å, the anions apart, and each hydrogen on an anion near its face. That potential, with D3's dispersion, laid the sheet on the film and set the stack's height. Then r²SCAN+rVV10 relaxed its atoms for up to about eight steps at Γ, and r²SCAN at one other k-point lined up the sheet and the film's middle by the potentials at their atoms. The insulator's edges are medians over 6 cells of the glass alone, which PET-MAD quenched and r²SCAN relaxed. They are from PBE0 with 1/ε∞ of exact exchange, in one snapshot of PET-MAD's zero-point and 300 K vibrations. The sheet is cut from the 2H crystal, as r²SCAN+rVV10 relaxes that. Its edges are the free sheet's in HSE06, each moved as spin–orbit coupling moves r²SCAN's. The code is our DFT code, but for the crystal, the spin–orbit shifts and the glass's ε∞, which are VASP's.", "check_against_measurements": {"summary": "This method failed its check, against 20 barriers for holes by photoemission on MoS₂ and WS₂ of one or more layers. A change of insulator was 1.31 eV off (root mean square), where 0.5 was allowed and predicting no change gives 1.28. The values were 1.0 eV off, and the worst, one each of TiO₂ and ZnO, 2.5 eV. Three changes of channel on silica were 0.95 eV off, against 0.57. Six conduction edges by internal photoemission were from 0.4 eV too low to 1.4 eV too high. These figures are from before hydrogen was tethered to the anions in the melt. The channel's gap, which the barrier for electrons subtracts, is unchecked, as are the density, the permittivity and the bonds.", "properties": {}}, "caveats": ["The barriers rest on the dipoles of the film's faces, which the potential and the assumed amount of hydrogen set, and the standard errors leave that out. The potential feels no long-range field, and nothing keeps a film unpolarised. So a stack's barriers are for the film's middle, between faces whose own can differ by 2 eV. An insulator that is grown on a sheet may meet it quite differently, and its screening of the sheet's gap isn't included.", "A stack has a gap if r²SCAN gives it over 0.3 eV at its one k-point. The others are averaged in, and the mean is unsound if they are the majority.", "By our own rule, a cell is partly crystallised if its cations' strongest Bragg peak is over half a perfect crystal's. Glassy ones have 0.15 to 0.4 of it, and some lie between.", "The hybrid's gaps of these glasses can miss those of real films by about 2 eV either way. Silica's is 9.9 eV against a measured 8.9 (Afanas'ev and Stesmans, 2000).", "The quick quench leaves defects in some films, such as molecules of water, or silicon with under four anions."], "against_photoemission": "This very pair wasn't compared. In the check's SiO₂ on monolayer WS₂, the barrier for holes is 0.97 eV above one group's measured value. In the check's SiO₂ on multilayer WS₂, the insulator's conduction edge over the channel's valence edge is 0.59 eV above one group's measured value, and the barrier for holes is 0.85 eV above one group's measured value. This design may miss by another amount.", "this_stack": {"electron_barrier_ev": 2.64, "hole_barrier_ev": 4.252, "r2scan_gap_at_one_k_point_ev": 2.488}, "mean_of_all_stacks": {"electron_barrier_ev": 2.551, "hole_barrier_ev": 4.341, "percent_with_a_gap": 100.0}, "partly_crystallised": false, "strongest_bragg_peak_of_the_cations": 0.227, "closest_pair_across_without_hydrogen": {"atoms": "S–O", "angstrom": 3.09}, "hydrogens_on_no_anion": 0, "quench_ps": 14.1, "structure_from_learned_potential": {"lattice_angstrom": [[10.97, 0.0, 0.0], [-5.485, 9.5, 0.0], [0.0, 0.0, 26.571]], "sites_fractional": [["W", 0.1538, 0.6687, 0.0649], ["S", 0.821, 0.3353, 0.0062], ["S", 0.8212, 0.336, 0.1237], ["W", 0.3211, 0.0032, 0.0653], ["S", 0.9874, 0.6688, 0.0059], ["S", 0.9874, 0.67, 0.1233], ["W", 0.154, 0.1681, 0.064], ["S", 0.8197, 0.8345, 0.0063], ["S", 0.8216, 0.8359, 0.1234], ["W", 0.3213, 0.5041, 0.0641], ["S", 0.987, 0.1684, 0.0056], ["S", 0.9883, 0.1689, 0.1232], ["W", 0.4877, 0.8354, 0.0653], ["S", 0.154, 0.5029, 0.0057], ["S", 0.1549, 0.5027, 0.1235], ["W", 0.4886, 0.3355, 0.0642], ["S", 0.1549, 0.0017, 0.0057], ["S", 0.1536, 0.0028, 0.1235], ["W", 0.6539, 0.6691, 0.0651], ["S", 0.3221, 0.3362, 0.0055], ["S", 0.321, 0.3365, 0.1215], ["W", 0.8211, 0.0018, 0.0647], ["S", 0.489, 0.6708, 0.006], ["S", 0.4873, 0.6689, 0.1236], ["W", 0.6547, 0.1692, 0.0649], ["S", 0.3211, 0.8365, 0.0074], ["S", 0.3209, 0.8358, 0.124], ["W", 0.8215, 0.5022, 0.0648], ["S", 0.4883, 0.1685, 0.006], ["S", 0.4885, 0.1704, 0.1237], ["W", 0.9878, 0.836, 0.0645], ["S", 0.6553, 0.5034, 0.0061], ["S", 0.6543, 0.5021, 0.1234], ["W", 0.9881, 0.3361, 0.0647], ["S", 0.654, 0.0018, 0.0064], ["S", 0.6549, 0.0024, 0.1237], ["Zr", 0.999, 0.056, 0.4939], ["Zr", 0.199, 0.7125, 0.5827], ["Si", 0.2865, 0.0671, 0.8071], ["Si", 0.6876, 0.1264, 0.6366], ["O", 0.1241, 0.2551, 0.4742], ["O", 0.3731, 0.4173, 0.5649], ["O", 0.4216, 0.1987, 0.5591], ["O", 0.7719, 0.2928, 0.2726], ["Si", 0.4857, 0.3632, 0.5758], ["Si", 0.4017, 0.34, 0.6828], ["Si", 0.9884, 0.9292, 0.8455], ["O", 0.3317, 0.9102, 0.5627], ["O", 0.1578, 0.0258, 0.8465], ["Si", 0.8307, 0.2424, 0.4805], ["O", 0.8625, 0.5652, 0.2348], ["O", 0.6527, 0.4373, 0.3015], ["O", 0.5815, 0.3352, 0.3939], ["Zr", 0.0539, 0.5783, 0.695], ["Si", 0.4274, 0.0668, 0.587], ["O", 0.8657, 0.9175, 0.4357], ["O", 0.4488, 0.0623, 0.4084], ["O", 0.5358, 0.7363, 0.3085], ["O", 0.3108, 0.6024, 0.6196], ["Si", 0.8884, 0.8548, 0.6009], ["O", 0.65, 0.7834, 0.8054], ["O", 0.241, 0.6098, 0.7127], ["O", 0.4144, 0.8644, 0.344], ["O", 0.5094, 0.3737, 0.6359], ["O", 0.48, 0.8394, 0.4888], ["O", 0.9917, 0.8278, 0.286], ["Zr", 0.1938, 0.9855, 0.6788], ["O", 0.9402, 0.7684, 0.8322], ["O", 0.6284, 0.4728, 0.8218], ["O", 0.2222, 0.9998, 0.7528], ["O", 0.2605, 0.1911, 0.6791], ["Si", 0.7514, 0.1649, 0.3098], ["O", 0.9517, 0.3304, 0.4384], ["Si", 0.5943, 0.6954, 0.3582], ["O", 0.2433, 0.0593, 0.2544], ["O", 0.6421, 0.0125, 0.2879], ["O", 0.3913, 0.3353, 0.2325], ["O", 0.5152, 0.7233, 0.6883], ["O", 0.148, 0.2209, 0.2849], ["O", 0.9897, 0.794, 0.3906], ["Si", 0.5013, 0.8605, 0.2952], ["O", 0.9339, 0.5549, 0.3171], ["O", 0.5224, 0.526, 0.36], ["O", 0.1289, 0.6905, 0.5079], ["O", 0.6636, 0.9747, 0.6524], ["Si", 0.1665, 0.9156, 0.286], ["O", 0.9205, 0.9825, 0.8029], ["O", 0.2354, 0.805, 0.4199], ["Si", 0.9627, 0.3527, 0.5878], ["O", 0.9173, 0.9784, 0.5601], ["O", 0.1173, 0.2909, 0.3758], ["O", 0.8052, 0.0811, 0.4862], ["O", 0.0122, 0.9159, 0.6415], ["O", 0.3429, 0.449, 0.6824], ["Si", 0.0413, 0.1778, 0.332], ["O", 0.7767, 0.8731, 0.7187], ["O", 0.8919, 0.5157, 0.8298], ["O", 0.1582, 0.7688, 0.2614], ["O", 0.2391, 0.9545, 0.3405], ["O", 0.9021, 0.1775, 0.3139], ["O", 0.6314, 0.469, 0.5471], ["O", 0.684, 0.2284, 0.4604], ["Si", 0.2929, 0.2208, 0.2735], ["Zr", 0.7593, 0.2283, 0.7481], ["Si", 0.9864, 0.6781, 0.2735], ["O", 0.0144, 0.5082, 0.6126], ["O", 0.7326, 0.791, 0.6259], ["O", 0.372, 0.9862, 0.8246], ["O", 0.1092, 0.3462, 0.5837], ["Si", 0.4905, 0.6729, 0.8233], ["Si", 0.1092, 0.3507, 0.4304], ["O", 0.4301, 0.5174, 0.797], ["Si", 0.6728, 0.8413, 0.6716], ["O", 0.6551, 0.6789, 0.2177], ["O", 0.4996, 0.3765, 0.7325], ["O", 0.4833, 0.6457, 0.8836], ["Si", 0.7686, 0.9209, 0.776], ["O", 0.1555, 0.7257, 0.8314], ["O", 0.8533, 0.2259, 0.6228], ["Si", 0.9996, 0.6721, 0.8092], ["O", 0.5638, 0.754, 0.4093], ["Si", 0.6026, 0.2031, 0.4074], ["O", 0.006, 0.6737, 0.7481], ["Si", 0.2682, 0.4752, 0.5751], ["O", 0.7625, 0.7729, 0.3505], ["Si", 0.906, 0.8752, 0.3801], ["Si", 0.48, 0.3997, 0.7916], ["O", 0.6814, 0.2711, 0.8067], ["Zr", 0.2929, 0.6901, 0.4677], ["Si", 0.3236, 0.8231, 0.8384], ["Si", 0.3346, 0.9232, 0.3786], ["O", 0.3989, 0.749, 0.8087], ["O", 0.0025, 0.0238, 0.3519], ["O", 0.6966, 0.186, 0.3637], ["Zr", 0.034, 0.7668, 0.4606], ["O", 0.9349, 0.3876, 0.7231], ["O", 0.2299, 0.5133, 0.4306], ["O", 0.388, 0.2622, 0.3242], ["O", 0.6986, 0.3658, 0.8996], ["O", 0.7398, 0.0501, 0.7713], ["O", 0.3726, 0.0456, 0.6439], ["O", 0.3699, 0.8206, 0.8969], ["O", 0.8372, 0.624, 0.48], ["O", 0.6523, 0.1902, 0.6853], ["O", 0.4198, 0.8273, 0.2424], ["O", 0.669, 0.7143, 0.5135], ["O", 0.5937, 0.1118, 0.5875], ["O", 0.8711, 0.7165, 0.5702], ["Si", 0.7954, 0.4476, 0.2821], ["Zr", 0.66, 0.8572, 0.4725], ["Si", 0.5347, 0.3906, 0.3453], ["O", 0.2676, 0.581, 0.5334], ["O", 0.1535, 0.7652, 0.6485], ["Si", 0.748, 0.6256, 0.5279], ["O", 0.1011, 0.9534, 0.4875], ["O", 0.3774, 0.2387, 0.8116], ["O", 0.8887, 0.3297, 0.5327], ["O", 0.9294, 0.9324, 0.9013], ["Si", 0.3572, 0.5996, 0.6798], ["Si", 0.7258, 0.4083, 0.8405], ["H", 0.3178, 0.7808, 0.2435], ["H", 0.7017, 0.628, 0.2275], ["H", 0.3565, 0.3374, 0.1992], ["H", 0.5982, 0.674, 0.2461], ["H", 0.9693, 0.0228, 0.9174], ["H", 0.4586, 0.7059, 0.9024], ["H", 0.6857, 0.4289, 0.9212], ["H", 0.3491, 0.8707, 0.922]]}, "structure_after_r2scan": {"lattice_angstrom": [[10.97, 0.0, 0.0], [-5.485, 9.5, 0.0], [0.0, 0.0, 26.571]], "sites_fractional": [["W", 0.1271, 0.6928, 0.0672], ["S", 0.7948, 0.3589, 0.0085], ["S", 0.7945, 0.3596, 0.1265], ["W", 0.2944, 0.0272, 0.0673], ["S", 0.9608, 0.693, 0.0078], ["S", 0.9608, 0.6937, 0.126], ["W", 0.1267, 0.1922, 0.0669], ["S", 0.7933, 0.8594, 0.0082], ["S", 0.7943, 0.8595, 0.1262], ["W", 0.2945, 0.5277, 0.067], ["S", 0.9602, 0.1925, 0.008], ["S", 0.9609, 0.1926, 0.1263], ["W", 0.4614, 0.8596, 0.0676], ["S", 0.1273, 0.5265, 0.008], ["S", 0.1278, 0.527, 0.1264], ["W", 0.4616, 0.3593, 0.0667], ["S", 0.1278, 0.0264, 0.0079], ["S", 0.1271, 0.0263, 0.1262], ["W", 0.6275, 0.6926, 0.0673], ["S", 0.2942, 0.36, 0.008], ["S", 0.2939, 0.3599, 0.1249], ["W", 0.7938, 0.026, 0.0673], ["S", 0.4615, 0.6938, 0.0082], ["S", 0.4615, 0.6928, 0.1265], ["W", 0.6277, 0.1927, 0.0674], ["S", 0.2944, 0.8603, 0.0089], ["S", 0.2939, 0.8598, 0.1264], ["W", 0.7946, 0.526, 0.067], ["S", 0.4615, 0.1926, 0.0079], ["S", 0.4611, 0.1931, 0.1263], ["W", 0.9607, 0.8599, 0.0669], ["S", 0.6282, 0.5262, 0.0078], ["S", 0.6277, 0.5252, 0.1258], ["W", 0.9613, 0.3597, 0.0674], ["S", 0.6273, 0.026, 0.0083], ["S", 0.6277, 0.0262, 0.1267], ["Zr", 0.0039, 0.0478, 0.4951], ["Zr", 0.2154, 0.7094, 0.5792], ["Si", 0.2993, 0.0617, 0.8063], ["Si", 0.7003, 0.1171, 0.6343], ["O", 0.1293, 0.2496, 0.4784], ["O", 0.3867, 0.4127, 0.5622], ["O", 0.4295, 0.1913, 0.5574], ["O", 0.7621, 0.2872, 0.2754], ["Si", 0.4967, 0.3559, 0.5738], ["Si", 0.4059, 0.3295, 0.6795], ["Si", 0.9993, 0.9193, 0.8431], ["O", 0.3442, 0.908, 0.5611], ["O", 0.1684, 0.0175, 0.8448], ["Si", 0.8369, 0.2354, 0.4804], ["O", 0.8676, 0.5605, 0.2366], ["O", 0.6566, 0.4459, 0.3032], ["O", 0.5898, 0.3348, 0.3941], ["Zr", 0.0633, 0.5747, 0.6915], ["Si", 0.4392, 0.0629, 0.5862], ["O", 0.867, 0.9141, 0.4375], ["O", 0.4509, 0.0642, 0.4118], ["O", 0.5343, 0.731, 0.3137], ["O", 0.3261, 0.5996, 0.6154], ["Si", 0.8944, 0.8395, 0.5995], ["O", 0.6635, 0.7762, 0.8015], ["O", 0.2493, 0.602, 0.7088], ["O", 0.4358, 0.8817, 0.3452], ["O", 0.519, 0.3656, 0.634], ["O", 0.4871, 0.8289, 0.4965], ["O", 0.9985, 0.8218, 0.2867], ["Zr", 0.2036, 0.9765, 0.6772], ["O", 0.953, 0.7583, 0.8309], ["O", 0.6423, 0.4704, 0.8151], ["O", 0.2393, 0.9999, 0.7509], ["O", 0.2644, 0.1812, 0.674], ["Si", 0.7605, 0.1665, 0.312], ["O", 0.9545, 0.3133, 0.4362], ["Si", 0.58, 0.6797, 0.3641], ["O", 0.2514, 0.0504, 0.2543], ["O", 0.6668, 0.0091, 0.2905], ["O", 0.3872, 0.3284, 0.2327], ["O", 0.5237, 0.7177, 0.6863], ["O", 0.1483, 0.2029, 0.2871], ["O", 0.9971, 0.7984, 0.3911], ["Si", 0.5173, 0.8646, 0.2973], ["O", 0.9351, 0.5488, 0.3195], ["O", 0.505, 0.5097, 0.3629], ["O", 0.148, 0.6881, 0.5046], ["O", 0.6758, 0.9616, 0.6437], ["Si", 0.1732, 0.9083, 0.2869], ["O", 0.9359, 0.9708, 0.7983], ["O", 0.2481, 0.8002, 0.4186], ["Si", 0.9757, 0.348, 0.5862], ["O", 0.911, 0.9601, 0.559], ["O", 0.1246, 0.2614, 0.3804], ["O", 0.8079, 0.0741, 0.4886], ["O", 0.0217, 0.9063, 0.6386], ["O", 0.3509, 0.4416, 0.6778], ["Si", 0.0394, 0.1671, 0.3329], ["O", 0.7875, 0.8719, 0.7151], ["O", 0.9036, 0.5059, 0.8222], ["O", 0.1656, 0.7596, 0.2649], ["O", 0.2439, 0.9523, 0.3418], ["O", 0.9211, 0.2044, 0.3162], ["O", 0.644, 0.4574, 0.5453], ["O", 0.6918, 0.2275, 0.4615], ["Si", 0.2957, 0.2103, 0.2736], ["Zr", 0.7731, 0.2237, 0.7478], ["Si", 0.9925, 0.6713, 0.2753], ["O", 0.0279, 0.5044, 0.6099], ["O", 0.7391, 0.7687, 0.6255], ["O", 0.382, 0.9784, 0.824], ["O", 0.1217, 0.3401, 0.5831], ["Si", 0.505, 0.6681, 0.8213], ["Si", 0.1139, 0.3364, 0.4313], ["O", 0.44, 0.5117, 0.7946], ["Si", 0.6816, 0.8311, 0.6683], ["O", 0.6584, 0.6893, 0.2238], ["O", 0.4997, 0.3628, 0.7299], ["O", 0.5034, 0.6409, 0.8813], ["Si", 0.783, 0.9151, 0.7732], ["O", 0.1678, 0.7151, 0.8269], ["O", 0.8657, 0.2209, 0.621], ["Si", 0.0127, 0.666, 0.8052], ["O", 0.5429, 0.736, 0.4155], ["Si", 0.6077, 0.2015, 0.4089], ["O", 0.0209, 0.6768, 0.7439], ["Si", 0.2799, 0.4686, 0.5719], ["O", 0.7481, 0.7453, 0.3605], ["Si", 0.8981, 0.8639, 0.382], ["Si", 0.4882, 0.3927, 0.7889], ["O", 0.6886, 0.2621, 0.8059], ["Zr", 0.3118, 0.6827, 0.4634], ["Si", 0.3342, 0.8151, 0.8376], ["Si", 0.3445, 0.9267, 0.3794], ["O", 0.415, 0.7464, 0.8081], ["O", 0.9672, 0.0033, 0.3476], ["O", 0.697, 0.1753, 0.3659], ["Zr", 0.0462, 0.7599, 0.4591], ["O", 0.9437, 0.3855, 0.7199], ["O", 0.2306, 0.5001, 0.4279], ["O", 0.3955, 0.2524, 0.3232], ["O", 0.7159, 0.3816, 0.8963], ["O", 0.7593, 0.0484, 0.7714], ["O", 0.3852, 0.0409, 0.6433], ["O", 0.3711, 0.8063, 0.8966], ["O", 0.8493, 0.6142, 0.4775], ["O", 0.6634, 0.1713, 0.6852], ["O", 0.4367, 0.8373, 0.2446], ["O", 0.6765, 0.6995, 0.5124], ["O", 0.6063, 0.1113, 0.5864], ["O", 0.8824, 0.705, 0.5678], ["Si", 0.7952, 0.4458, 0.2841], ["Zr", 0.6647, 0.8496, 0.4774], ["Si", 0.535, 0.3858, 0.3462], ["O", 0.2742, 0.5679, 0.5288], ["O", 0.1666, 0.761, 0.6447], ["Si", 0.7592, 0.6139, 0.5256], ["O", 0.1032, 0.9426, 0.4885], ["O", 0.3901, 0.2338, 0.8116], ["O", 0.9025, 0.3281, 0.5312], ["O", 0.9329, 0.9208, 0.8974], ["Si", 0.3667, 0.5931, 0.6763], ["Si", 0.7379, 0.4065, 0.8362], ["H", 0.3347, 0.7832, 0.2445], ["H", 0.6956, 0.6269, 0.228], ["H", 0.3464, 0.3385, 0.2018], ["H", 0.5966, 0.6706, 0.2521], ["H", 0.9669, 0.0099, 0.9139], ["H", 0.4757, 0.6957, 0.9018], ["H", 0.6803, 0.434, 0.9139], ["H", 0.3435, 0.8504, 0.922]]}, "definitions": "The barrier for holes is the channel's valence edge less the insulator's, and that for electrons is the insulator's conduction edge less the channel's. By our own rule, the glass's valence edge passes over one filled level for every 20 anions, which in oxides usually puts it 0.2 to 0.7 eV under the highest, and with nitrogen can put it further. Its conduction edge passes over up to as many empty levels that are spread over fewer than ten atoms.", "run_times": ["r²SCAN and HSE06 on the channel in our DFT code, 2 runs (3 to 12 atoms): 22 to 28 s each on 16 vCPUs (AMD EPYC, Intel Xeon).", "melt, quench and vibrations of the glass with PET-MAD, 6 runs (105 atoms): 2,096 to 2,919 s each on 4 vCPUs (AMD EPYC).", "r²SCAN relaxation of the glass in our DFT code, 6 runs (105 atoms): 147 to 298 s each on 16 vCPUs (AMD EPYC, Intel Xeon).", "levels of the glass in our DFT code, once with HSE06 and twice with dielectric-dependent PBE0, 6 runs (105 atoms): 172 to 448 s each on 16 vCPUs (AMD EPYC, Intel Xeon).", "melt and quench of the film with PET-MAD, 16 runs (132 atoms): 1,744 to 2,681 s each on 4 vCPUs (AMD EPYC).", "relaxation of the sheet on the film with PET-MAD and D3, 16 runs (168 atoms): 298 to 774 s each on 4 vCPUs (AMD EPYC, Intel Xeon).", "r²SCAN+rVV10 relaxation of the stack in our DFT code, 16 runs (168 atoms): 59 to 331 s each on 16 vCPUs (AMD EPYC, Intel Xeon)."]}